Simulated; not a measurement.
{"formula": "K2Au", "space_group": "I4/mcm", "property": "relaxed structure and formation energy", "method": {"name": "r²SCAN", "program": "our DFT code", "known_error": "On alloys and other crystals with few anions or none in our tests, it missed measured formation enthalpies by 0.05 eV per atom and volumes by 1.5% on average. Its competing phases and elements may have used any of our builds. Put on one zero, their energies agreed within 0.13 meV per atom in nine of ten, but about one magnetic run in fifty ended in another state."}, "notes": ["A learned potential took the relaxation's first steps, and DFT finished it. No distortion of lower symmetry was looked for, except any that an order of spins or orbitals brings, so the crystal may be unstable against one.", "The values with spin–orbit coupling rest on a further run, with no atom moved. All the others leave it out. In our tests on six compounds, our DFT code and VASP differed by 0.01 eV per atom on average in the coupling's effect on the formation energy.", "The hull is built from a list of measured and predicted phases of these elements, in the same method. Most of those were relaxed by a learned potential and then loosely by DFT, which in a few left the potential's cell as it was.", "In our tests the cohesive energies of 22 transition metals missed by 0.4 eV per atom on average, and a compound carries its elements' errors in proportion.", "The states at the Fermi level are averaged over about 0.1 eV.", "The formation energy is relative to bcc K and fcc Au."], "structure": {"cell": {"a": 8.062, "c": 7.469}, "sites": [["K", "8h", 0.2006, 0.7006, 0], ["Au", "4a", 0, 0, 0.25]], "relaxed_in": "r²SCAN", "before_relaxation": {"source": "a calculated one from the Alexandria database", "space_group": "I4/mcm", "cell": {"a": 8.106, "c": 7.476}, "sites": [["K", "8h", 0.1917, 0.6917, 0], ["Au", "4a", 0, 0, 0.25]]}}, "values": {"formation_energy_eV_per_atom": -0.205, "energy_above_hull_meV_per_atom": 37, "cohesive_energy_eV_per_atom": 1.91, "band_gap_eV": 0.0, "states_at_fermi_level_per_eV_per_atom": 0.41, "unenhanced_sommerfeld_coefficient_mJ_per_K2_per_mol_of_atoms": 0.98, "density_g_per_cm3": 3.77, "volume_Å3_per_atom": 40.45, "magnetic_order": "none", "formation_energy_with_spin_orbit_eV_per_atom": -0.174, "band_gap_with_spin_orbit_eV": 0.0, "states_at_fermi_level_with_spin_orbit_per_eV_per_atom": 0.43, "dimensions_of_bonding": 3, "is_polar": false, "nearest_neighbours_Å": {"K–Au": 3.45}, "neighbours": {"K": "4 Au at 3.45 Å and 6 K (2 at 3.90 and 4 at 4.11 Å)", "Au": "8 K at 3.45 Å"}, "shortest_distances_of_other_pairs_Å": {"Au–Au": 3.73}, "lowest_mixture_of_other_formulas": [{"formula": "K5Au3", "space_group": "P4/ncc", "share_of_atoms": 0.889, "formation_energy_eV_per_atom": -0.272, "structure_is_from": "Alexandria"}, {"formula": "K", "share_of_atoms": 0.111}], "energy_above_that_mixture_meV_per_atom": 37}, "notes_on_the_results": {"notes": ["Another structure of this formula, one from Alexandria in space group C2/m, lies 23 meV per atom below the crystal. That structure has a formation energy of −0.228 eV per atom and 40.0 Å³ per atom, and is listed with 6 atoms in its primitive cell. On its own mesh of k-points, that structure's gap is zero in r²SCAN.", "The relaxed crystal is itself among the listed phases, one built by analogy with a form of Na₂Au.", "Weak moments appear on a coarse mesh of k-points, but not on the finest."]}, "run_times": {"relaxation_and_ground_state": ["The learned potential PET-MAD, first guess at the structure, which DFT may not use (6 atoms): 15 s on 4 vCPUs (AMD EPYC).", "Our DFT code, r²SCAN single point, 10 runs: from 3 s (6 atoms, 5×5×5 k-mesh, light settings) to 27 s (12 atoms, 72 k-points, spin-polarised, light settings) on 4 vCPUs (AMD EPYC), summing to 1.9 min.", "Our DFT code, r²SCAN relaxation, 3 runs (6 atoms): from 7 s (192 k-points, spin-polarised, 6 steps) to 11 s (360 k-points, spin-polarised, 4 steps) on 16 vCPUs (AMD EPYC), summing to 25 s.", "Our DFT code, r²SCAN single point with band energies (6 atoms, 192 k-points, bands at 94 k-points): 11 s on 4 vCPUs (AMD EPYC).", "Our DFT code, r²SCAN single point with density of states (6 atoms, 5×5×5 k-mesh, 10×10×10 k-mesh for the density of states): 7 s on 4 vCPUs (AMD EPYC).", "Our DFT code, r²SCAN+SOC single point with density of states (6 atoms, 5×5×5 k-mesh, 10×10×10 k-mesh for the density of states): 18 s on 16 vCPUs (Intel Xeon).", "Together these used 21 vCPU-minutes."]}}